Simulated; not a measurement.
{"formula": "EuZnSi", "space_group": "P6_3/mmc", "property": "surface energy and work function", "of": {"face": "(1 0 -1 0)", "terminations": ["2 Eu, with ZnSi at 1.21 Å beneath it as cut", "ZnSi, with ZnSi at 1.21 Å beneath it as cut"]}, "method": {"name": "r²SCAN on a slab", "program": "dft", "known_error": "In our r²SCAN tests on four faces of Fe and Ni, work functions were 0.25 to 1.0 eV too low, and Fe's mean surface energy matched measurement; other magnets' are untested."}, "notes": ["The slab was started in the crystal's magnetic order, and no other was tried at the face.", "The surface stress is rough: in our test on one face of a metal, it went from 0.8 to 1.9 N/m with the mesh and the thickness.", "The moments are sizes, for each element's outermost atoms, however deep those lie. Each is within a sphere whose radius is about 0.4 of its atom's shortest bond, so a change in that bond at the face changes the value by that alone.", "The cut breaks 16.6 Eu–Si (3.25 Å), 16.6 Eu–Zn (3.25 Å) and 5.5 Zn–Si (2.43 Å) bonds per nm², for the two new faces together.", "The slab's two sides differ, so its energy and stress are their means, and any pair of numbers is in the order of the terminations.", "The slab is bare and stoichiometric. A learned potential (PET-OMat) chose its cut and starting positions, from which r²SCAN relaxed it, with its middle held. A reconstruction may have been missed, and no other thickness was tried.", "The remaining notes are on the crystal's structure and ground state.", "r²SCAN puts Eu's filled 4f levels too high, which narrows the gap of a compound of divalent Eu or closes it, and its volume can be 5% too small.", "r²SCAN can choose the wrong magnetic order in a metal."], "caution": "The crystal's structure or ground state is in some doubt; see the notes after the results.", "structure": {"cell": {"a": 4.208, "c": 8.608}, "sites": [["Eu", "2a", 0, 0, 0], ["Zn", "2c", "1/3", "2/3", 0.25], ["Si", "2d", "1/3", "2/3", 0.75]], "relaxed_in": "r²SCAN", "starting_structure": "a measured one from the Crystallography Open Database", "slab": {"atoms": 18, "thickness_A": 10.9, "surface_cell": {"a": 4.21, "b": 8.61, "gamma": 90.0}}}, "values": {"mean_surface_energy_J_per_m2": 1.37, "work_function_eV": [2.46, 4.5], "mean_tensile_surface_stress_averaged_over_directions_N_per_m": 0.7, "outer_atoms_move_out_from_slab_middle_A": [{"Eu": -0.13}, {"Zn": -0.24, "Si": -0.09}], "moment_within_spheres_of_topmost_atoms_μB": [{"Eu": 6.87}, {"Eu": 6.74}], "their_moment_within_spheres_in_the_crystal_μB": [{"Eu": 6.8}, {"Eu": 6.8}]}, "ground_state": {"method": "r²SCAN", "program": "dft", "energy_above_hull_meV_per_atom": 0, "magnetic_order": "ferromagnetic"}, "notes_on_the_results": {"notes": ["Relaxing forms new Zn–Si bonds of 2.55 Å in place of severed ones.", "Another cut of this face gives 1.35 J/m².", "The remaining notes are on the crystal's structure and ground state.", "Learned potentials relaxed some other structures of this formula and put them higher, and DFT didn't calculate them, so one may still be lower."]}, "run_times": {"this_property": ["The learned potential PET-OMat, first guess at the structure, which DFT may not use (6 atoms): 11 s on 4 vCPUs (AMD EPYC).", "The learned potential PET-OMat, screening and relaxations of candidate slabs, 3 runs (at most 96 atoms): from 25 s (1 face) to 3.5 min (13 faces) on 16 vCPUs, summing to 4.6 min.", "r²SCAN relaxation in a fixed cell, 5 runs (spin-polarised, cell with vacuum): from 36 s (12 atoms, 81 k-points, 4 steps) to 2.0 min (24 atoms, 36 k-points, 5 steps) on 16 vCPUs, summing to 6.5 min.", "r²SCAN single point (24 atoms, 65 k-points, spin-polarised, cell with vacuum): 5 s on one H100 GPU.", "r²SCAN single point, 5 runs (spin-polarised): from 32 s (6 atoms, 1,352 k-points) to 5.5 min (24 atoms, 104 k-points, cell with vacuum) on 4 vCPUs, summing to 12 min.", "r²SCAN single point, 3 runs (spin-polarised, cell with vacuum): from 17 s (12 atoms, 169 k-points) to 2.3 min (18 atoms, 91 k-points) on 16 vCPUs, summing to 3.2 min.", "Together these used 4.6 vCPU-hours and 5 s of an H100.", "These runs were for 5 cuts of its faces together."]}}